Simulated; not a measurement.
{"material": "amorphous SiO₂/largely crystalline HfO₂ with an oxide layer of Ce", "family": "dipole layers between amorphous silica and largely crystalline hafnia", "design": {"dopant": "Ce", "codopant": null, "share": 50}, "added_cations_1e14_per_cm2": {"Ce": 7.26}, "method": "Learned potentials made this structure. NEP89 quenched the two films, and PET-MAD relaxed them, and then, with every mass set to 25 u, melted the middle of the stack at 5000 K, held it at 3200 K for 4.5 ps, cooled it to 1400 K in 9 ps and then to 100 K, and relaxed it. r²SCAN at 500 eV (PAW, Γ point, dipole correction) then relaxed it for up to 12 steps, towards 0.12 eV/Å. Atoms tagged 0 stayed where the potentials put them, and those tagged 2 moved as one body. The undoped stacks' and crystalline oxides' values were calculated beforehand in the DFT code, with the same PAW files. A threshold shift is the vacuum step of a blank, which is the same stack with a layer of HfO₂, less this stack's.", "check_against_measurements": "This method missed its check: for six elements, differences between mean shifts were 0.32 V off, where 0.25 was allowed and predicting no change gives 0.44. That supports a large change's direction, and not its size. The other quantities are unchecked. No measured shift was compared for Ce.", "limits": "There is no silicon channel, gate metal or fixed charge, and the layer was put at the interface by hand. The potentials have no explicit long-range electrostatics. PET-MAD's energies favour large dipoles more than r²SCAN's do, so it probably exaggerates differences between layers. The slab's free faces can set its gap. The melt's height is fixed by an assumed volume for each oxide, which the added thickness mostly repeats.", "note": "This is one small glass. Its step scatters from glass to glass by 0.6 to 1.2 V, depending on the layer, so only the mean of many is a prediction. A state's shares are as the DFT code divides it among the atoms, and another division would give other shares.", "zero_of_the_shifts": "The blank only adds HfO₂ to HfO₂, which should shift nothing, yet its vacuum step lies 0.26 ± 0.05 V from that of the stack with no layer, for an unknown cause. So the zero of these shifts is unsure by about that much, and those from the blank were mostly more negative than the measured ones.", "threshold_shift_of_all_cells_V": {"mean": -0.481, "standard_error": 0.057, "cells": 124, "mean_from_the_stack_with_no_layer": -0.22}, "r2SCAN": {"vacuum_step_hafnia_less_silica_eV": -0.648, "slab_gap_eV": 1.16, "highest_filled_state_shares": {"Si": 0.0, "O": 0.95, "Hf": 0.05, "Ce": 0.0}, "lowest_empty_state_shares": {"Si": 0.0, "O": 0.04, "Hf": 0.0, "Ce": 0.96}, "threshold_shift_V": -0.6, "largest_force_left_eV_per_angstrom": 0.293, "dopants": {"Ce": {"effective_coordination_number": 4.86, "oxygen_bond_angstrom": 2.236, "share_of_its_oxygens_on_Si": 0.39, "share_of_its_oxygens_on_Hf": 0.66}}, "Si_O_Si_bridges": 42, "oxygens_on_one_Si": 12, "O_O_bonds": 0}, "structure_from_the_learned_potentials": {"cell_angstrom": [10.5, 10.5, 30.0], "elements": "Si O O O O O O Si O Si O O Si O Si Si O O O O O O O Si O Si Si Si O Si O O Si O Si O O O Si Si O O O O O O Si Si O O O O O O Si Si O O O O O Si Si O O O O Si O Si O Si Hf O O Hf O O Hf Hf Hf O O Hf O O Hf O O O O O O Hf Hf O O Hf O O O O O O O O Hf O O Hf O O Hf Hf O O Hf O O O O O O Hf O Hf O O O Hf O O O Hf Hf Hf Hf O O O O O Hf Hf Ce O O O Ce O O O Ce O O Ce O O Ce O Ce O Ce O O O Ce O", "tags": "111010101010111010011001010101100011111010010110000111001101001101000001211112221112221121212212111211121112221221221211222121111212212121212222111111111111111111111111", "positions_angstrom": [[0.463, 5.902, 12.752], [4.088, 0.838, 12.153], [0.401, 7.433, 12.122], [4.388, 4.452, 6.375], [3.889, 4.867, 12.614], [7.135, 4.186, 6.308], [9.96, 5.389, 13.916], [8.097, 5.47, 6.683], [6.908, 4.753, 12.913], [2.338, 1.19, 6.119], [6.045, 1.257, 10.112], [5.652, 2.505, 7.752], [6.117, 7.908, 9.832], [7.1, 6.613, 10.103], [3.293, 6.284, 13.004], [0.326, 8.301, 8.744], [9.849, 2.648, 11.624], [5.387, 7.601, 8.352], [7.51, 8.94, 7.286], [2.383, 3.207, 15.753], [7.054, 6.563, 14.833], [2.685, 3.723, 8.087], [7.8, 0.941, 7.876], [0.798, 3.277, 11.346], [9.202, 10.196, 5.73], [6.818, 3.527, 11.864], [0.176, 9.542, 6.062], [1.71, 8.169, 11.428], [9.549, 5.746, 5.982], [4.676, 1.7, 10.887], [9.55, 8.47, 9.737], [5.148, 8.707, 6.091], [6.307, 1.23, 8.524], [0.181, 9.492, 7.676], [3.177, 10.354, 13.153], [0.622, 4.953, 16.665], [2.912, 7.128, 11.674], [5.253, 8.097, 11.165], [7.324, 5.197, 9.396], [5.132, 10.328, 6.347], [1.831, 5.955, 13.708], [1.743, 5.409, 6.147], [5.978, 4.854, 8.589], [9.527, 1.278, 13.759], [0.517, 6.892, 7.954], [3.516, 1.884, 9.795], [6.798, 4.982, 14.548], [0.481, 6.482, 6.38], [0.49, 7.967, 5.594], [2.345, 2.781, 5.662], [3.814, 0.568, 5.802], [7.107, 9.225, 9.819], [1.55, 8.451, 9.835], [0.601, 4.901, 11.478], [2.765, 4.144, 6.517], [6.256, 7.944, 7.022], [7.522, 4.025, 10.492], [4.216, 9.476, 14.0], [8.501, 5.274, 8.259], [5.242, 3.036, 11.658], [6.557, 0.323, 5.684], [7.849, 10.387, 6.615], [8.95, 1.478, 12.244], [1.896, 2.835, 12.431], [1.267, 0.123, 5.49], [1.087, 2.748, 9.833], [5.297, 0.058, 7.973], [2.272, 2.344, 8.832], [1.971, 1.234, 7.703], [5.749, 4.013, 7.198], [7.004, 6.656, 6.403], [8.47, 9.18, 10.728], [9.977, 2.157, 24.075], [5.552, 8.232, 16.52], [4.639, 4.477, 17.615], [9.519, 8.376, 18.689], [7.107, 0.28, 20.832], [3.579, 3.906, 24.502], [2.136, 7.404, 22.98], [4.727, 5.654, 24.068], [1.131, 5.702, 20.34], [8.84, 9.941, 16.688], [9.889, 6.953, 20.054], [9.975, 5.656, 24.084], [5.977, 5.655, 22.483], [6.019, 0.404, 24.449], [0.686, 2.388, 20.319], [4.456, 10.274, 19.794], [8.827, 7.407, 24.51], [2.035, 7.493, 20.817], [8.83, 0.413, 24.51], [2.073, 0.757, 20.738], [8.828, 3.905, 24.505], [4.725, 9.152, 24.074], [7.223, 2.081, 20.06], [0.726, 9.15, 22.498], [1.913, 2.328, 18.692], [2.733, 1.176, 16.364], [7.487, 2.162, 12.405], [0.77, 3.908, 24.448], [4.722, 7.563, 19.652], [5.352, 4.296, 14.955], [7.553, 3.883, 20.93], [3.254, 9.153, 22.686], [2.001, 3.868, 20.93], [1.631, 8.618, 15.115], [3.756, 8.282, 15.73], [8.506, 2.158, 22.686], [0.77, 0.406, 24.448], [7.392, 7.406, 22.977], [4.178, 1.659, 17.729], [3.578, 7.404, 24.501], [9.977, 9.156, 24.085], [6.146, 8.98, 20.19], [8.505, 9.158, 22.699], [3.251, 5.655, 22.685], [7.524, 8.296, 16.189], [0.733, 2.155, 22.493], [9.54, 8.216, 14.838], [7.325, 1.702, 18.076], [0.725, 5.659, 22.496], [3.257, 2.153, 22.692], [6.019, 3.911, 24.449], [8.365, 5.605, 20.293], [3.579, 0.402, 24.505], [3.709, 1.641, 19.676], [9.325, 1.823, 19.75], [7.502, 8.88, 18.71], [3.066, 9.745, 17.084], [7.393, 0.408, 22.982], [9.545, 2.82, 17.043], [8.504, 5.658, 22.695], [6.018, 7.401, 24.444], [9.46, 0.968, 17.82], [7.39, 3.908, 22.976], [2.661, 4.752, 17.156], [4.725, 2.155, 24.081], [1.005, 7.844, 18.075], [5.979, 2.161, 22.498], [7.272, 7.309, 20.893], [0.769, 7.407, 24.458], [5.98, 9.151, 22.491], [2.141, 3.904, 22.976], [2.142, 0.404, 22.978], [6.251, 8.142, 13.129], [7.117, 9.319, 14.514], [9.014, 7.182, 17.153], [5.282, 2.874, 19.854], [5.036, 5.478, 19.674], [7.798, 3.984, 15.374], [2.346, 0.731, 14.26], [6.975, 5.452, 18.9], [5.824, 2.847, 16.764], [2.629, 5.449, 19.025], [10.109, 4.384, 20.051], [10.018, 3.475, 15.286], [4.559, 1.778, 15.274], [2.854, 6.53, 16.351], [0.466, 6.932, 15.906], [8.102, 8.36, 12.056], [2.386, 9.001, 19.291], [0.643, 0.891, 16.398], [10.492, 10.032, 14.736], [0.02, 10.095, 18.96], [2.047, 9.562, 12.244], [8.948, 0.172, 11.263], [3.634, 3.119, 13.752], [4.266, 7.014, 14.042]]}, "structure_after_r2SCAN": {"cell_angstrom": [10.5, 10.5, 30.0], "elements": "Si O O O O O O Si O Si O O Si O Si Si O O O O O O O Si O Si Si Si O Si O O Si O Si O O O Si Si O O O O O O Si Si O O O O O O Si Si O O O O O Si Si O O O O Si O Si O Si Hf O O Hf O O Hf Hf Hf O O Hf O O Hf O O O O O O Hf Hf O O Hf O O O O O O O O Hf O O Hf O O Hf Hf O O Hf O O O O O O Hf O Hf O O O Hf O O O Hf Hf Hf Hf O O O O O Hf Hf Ce O O O Ce O O O Ce O O Ce O O Ce O Ce O Ce O O O Ce O", "tags": "111010101010111010011001010101100011111010010110000111001101001101000001211112221112221121212212111211121112221221221211222121111212212121212222111111111111111111111111", "positions_angstrom": [[0.445, 5.801, 12.684], [4.053, 0.72, 12.048], [0.395, 7.343, 12.072], [4.388, 4.452, 6.375], [3.724, 4.635, 12.479], [7.135, 4.186, 6.308], [9.94, 5.17, 13.785], [8.097, 5.47, 6.683], [6.753, 4.7, 12.83], [2.338, 1.19, 6.119], [6.073, 1.18, 10.108], [5.652, 2.505, 7.752], [6.098, 7.88, 9.829], [7.082, 6.583, 10.143], [3.266, 6.088, 12.888], [0.326, 8.301, 8.744], [9.727, 2.691, 11.552], [5.387, 7.601, 8.352], [7.51, 8.94, 7.286], [2.534, 2.84, 15.612], [7.01, 6.298, 14.87], [2.685, 3.723, 8.087], [7.8, 0.941, 7.876], [0.729, 3.222, 11.346], [9.202, 10.196, 5.73], [6.755, 3.462, 11.793], [0.176, 9.542, 6.062], [1.721, 8.037, 11.365], [9.549, 5.746, 5.982], [4.676, 1.6, 10.819], [9.54, 8.434, 9.711], [5.148, 8.707, 6.091], [6.307, 1.23, 8.524], [0.181, 9.492, 7.676], [3.214, 10.177, 13.056], [0.78, 4.596, 16.372], [2.898, 6.967, 11.574], [5.222, 8.082, 11.144], [7.324, 5.186, 9.394], [5.132, 10.328, 6.347], [1.805, 5.864, 13.646], [1.743, 5.409, 6.147], [5.978, 4.854, 8.589], [9.481, 1.13, 13.608], [0.517, 6.892, 7.954], [3.535, 1.843, 9.737], [6.666, 4.769, 14.483], [0.481, 6.482, 6.38], [0.49, 7.967, 5.594], [2.345, 2.781, 5.662], [3.814, 0.568, 5.802], [7.096, 9.18, 9.807], [1.562, 8.412, 9.801], [0.627, 4.851, 11.381], [2.765, 4.144, 6.517], [6.256, 7.944, 7.022], [7.496, 3.976, 10.452], [4.266, 9.255, 13.823], [8.501, 5.274, 8.259], [5.199, 2.946, 11.58], [6.557, 0.323, 5.684], [7.849, 10.387, 6.615], [8.895, 1.45, 12.129], [1.644, 2.721, 12.564], [1.267, 0.123, 5.49], [1.1, 2.668, 9.865], [5.297, 0.058, 7.973], [2.272, 2.344, 8.832], [1.971, 1.234, 7.703], [5.749, 4.013, 7.198], [7.004, 6.656, 6.403], [8.472, 9.185, 10.676], [10.054, 1.432, 23.668], [5.476, 7.966, 16.459], [4.747, 4.062, 17.442], [9.62, 7.922, 18.688], [7.254, -0.404, 20.476], [3.656, 3.181, 24.094], [2.213, 6.68, 22.572], [4.804, 4.93, 23.66], [1.177, 4.968, 19.99], [8.797, 9.594, 16.33], [9.996, 6.322, 19.856], [10.052, 4.932, 23.676], [6.054, 4.93, 22.076], [6.096, -0.321, 24.042], [0.648, 1.523, 19.953], [4.605, 9.806, 19.505], [8.904, 6.683, 24.103], [2.153, 6.744, 20.47], [8.907, -0.312, 24.102], [2.146, -0.022, 20.356], [8.905, 3.18, 24.098], [4.802, 8.427, 23.666], [7.166, 1.447, 19.781], [0.803, 8.425, 22.091], [1.807, 1.458, 18.274], [2.511, 0.83, 16.313], [7.428, 2.108, 12.357], [0.847, 3.183, 24.041], [4.708, 7.069, 19.353], [5.189, 4.158, 14.877], [7.538, 3.293, 20.531], [3.331, 8.428, 22.278], [2.052, 3.027, 20.478], [1.552, 8.456, 14.978], [3.781, 8.095, 15.538], [8.583, 1.433, 22.279], [0.847, -0.318, 24.041], [7.469, 6.682, 22.569], [4.18, 1.308, 17.447], [3.655, 6.68, 24.093], [10.054, 8.431, 23.678], [6.205, 8.383, 19.862], [8.582, 8.434, 22.292], [3.328, 4.93, 22.277], [7.483, 7.935, 16.198], [0.81, 1.431, 22.085], [9.516, 7.787, 14.678], [7.238, 1.136, 17.804], [0.802, 4.935, 22.089], [3.334, 1.429, 22.284], [6.096, 3.187, 24.041], [8.482, 4.923, 19.837], [3.656, -0.322, 24.097], [3.706, 1.114, 19.363], [9.207, 1.394, 19.443], [7.545, 8.374, 18.36], [3.018, 9.428, 16.956], [7.47, -0.317, 22.574], [9.366, 2.49, 16.75], [8.581, 4.933, 22.288], [6.095, 6.676, 24.037], [9.352, 0.57, 17.477], [7.467, 3.183, 22.569], [2.874, 4.515, 16.773], [4.802, 1.43, 23.673], [1.019, 7.523, 17.969], [6.056, 1.436, 22.09], [7.317, 6.637, 20.448], [0.846, 6.682, 24.05], [6.057, 8.426, 22.084], [2.218, 3.18, 22.568], [2.219, -0.321, 22.57], [6.326, 7.893, 13.054], [7.022, 9.011, 14.526], [9.107, 6.834, 17.084], [5.228, 2.38, 19.64], [5.183, 4.84, 19.43], [7.671, 3.661, 15.126], [2.426, 0.552, 14.17], [7.054, 4.807, 18.475], [5.915, 2.413, 16.431], [2.684, 4.838, 18.693], [10.158, 3.75, 19.577], [9.991, 3.199, 15.058], [4.847, 1.522, 14.925], [2.922, 6.392, 16.235], [0.496, 6.676, 15.818], [8.216, 8.46, 12.079], [2.728, 8.314, 19.106], [0.472, 0.58, 16.059], [10.323, 9.639, 14.38], [-0.173, 9.793, 18.783], [2.045, 9.424, 12.181], [8.938, 0.219, 11.072], [3.612, 2.85, 13.624], [4.302, 6.78, 13.889]]}, "run_times": ["melt and quench of 2 cells with the learned potential PET-MAD, 64 runs (168 atoms): 2,114 to 5,692 s each on 4 vCPUs (AMD EPYC, Intel Xeon).", "r²SCAN relaxation, 128 runs (168 atoms): 595 to 18,327 s each on 16 vCPUs (AMD EPYC, Intel Xeon).", "HSE06 single point, 4 runs (168 atoms): 548 to 1,435 s each on 16 vCPUs (AMD EPYC, Intel Xeon)."]}